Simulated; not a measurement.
{"formula": "Cs2Sc2Sb2O7", "space_group": "P-3m1", "property": "spin–orbit splittings at the band edges", "method": {"name": "r²SCAN with spin–orbit coupling", "program": "dft", "known_error": "In our tests on 11 semiconductors with no atom heavier than tellurium, r²SCAN's split-off energies were typically 5% under the measured ones (in Carrier and Wei, arXiv:cond-mat/0403409), while its gaps are usually too narrow, and its spin splittings have had only one test against measurement (Sakano et al., arXiv:1205.3005)."}, "notes": ["The bands, and so the gap, were made self-consistent with spin–orbit coupling, with no atom moved.", "The crystal has an inversion, which with time reversal keeps every level twofold, so no band's spins are split.", "The remaining notes are on the crystal's structure and ground state.", "The gap in r²SCAN is typically 20 to 30% too narrow, by our tests."], "structure": {"cell": {"a": 6.16, "c": 8.994}, "sites": [["Cs", "2d", "1/3", "2/3", 0.4033], ["Sc", "2c", 0, 0, 0.211], ["Sb", "2d", "1/3", "2/3", 0.831], ["O", "1a", 0, 0, 0], ["O", "6i", 0.1775, 0.8225, 0.7169]], "relaxed_in": "r²SCAN", "starting_structure": "a calculated one from the Open Quantum Materials Database"}, "values": {"r²SCAN_gap_without_the_coupling_eV": 3.96, "r²SCAN_gap_with_the_coupling_eV": 3.95, "valence_top_at": "Γ", "conduction_bottom_at": "K", "valence_spin_splitting_meV": 0, "valence_spin_splitting_coefficient_α_eV_Å": 0, "conduction_spin_splitting_meV": 0, "conduction_spin_splitting_coefficient_α_eV_Å": 0}, "ground_state": {"method": "r²SCAN", "program": "dft", "energy_above_hull_meV_per_atom": 61, "magnetic_order": "none"}, "notes_on_the_results": {"notes": ["Without the coupling, neither edge is a threefold level that lies clear of the other bands, so no split-off energy is given."]}, "run_times": {"this_property": ["r²SCAN+SOC single point with band energies (13 atoms, 36 k-points, with a search for the band edges over many further k-points): 11 s on 16 vCPUs (Intel Xeon)."]}}